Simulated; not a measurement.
{"formula": "Ba2Mg4Sn3Bi", "space_group": "P-4m2", "property": "Mössbauer parameters", "of": {"nucleus": "119Sn"}, "method": {"name": "r²SCAN", "program": "dft", "known_error": "In our tests its isomer shifts missed 27 measured ones by 0.12 mm/s on average, and its splittings were typically a quarter off, and too large for tin(II)."}, "notes": ["The parameters are for atoms at rest. Velocities are for the γ ray of 23.87 keV. The splitting has the sign of eQVzz, for the excited level's tabulated quadrupole moment Q of −132 mb (Stone, IAEA, INDC(NDS)-0833, 2021). A site's number counts its element's sites in the structure's order.", "The isomer shift is against CaSnO₃ or SnO₂, from the density at the nucleus by a straight line that is fitted to the measured shifts of 27 sites. How well it ranks similar crystals hasn't been tested.", "Spin–orbit coupling is left out, which can move the gradients at and beside Sn and Bi. In our tests it moved some heavy elements' by next to nothing, and Bi's in Bi₂Se₃ by over half."], "values": {"sites": {"Sn1": {"isomer_shift_mm_per_s": 2.32, "quadrupole_splitting_mm_per_s": 2.04, "Vzz_1e21_V_per_m2": -24.6, "asymmetry": 0, "Vzz_axis": "along c"}, "Sn2": {"isomer_shift_mm_per_s": 1.78, "quadrupole_splitting_mm_per_s": -0.08, "Vzz_1e21_V_per_m2": 1.01, "asymmetry": 0.22, "Vzz_axis": "along c (towards a neighbouring Mg)"}}, "mean_isomer_shift_mm_per_s": 1.96}, "structure": {"cell": {"a": 5.005, "c": 11.958}, "sites": [["Ba", "2g", 0, 0.5, 0.25], ["Mg", "1a", 0, 0, 0], ["Mg", "1b", 0.5, 0.5, 0], ["Mg", "2g", 0, 0.5, 0.6331], ["Sn", "1c", 0.5, 0.5, 0.5], ["Sn", "2g", 0, 0.5, 0.8669], ["Bi", "1d", 0, 0, 0.5]], "relaxed_in": "r²SCAN", "starting_structure": "a calculated one from the Alexandria database"}, "ground_state": {"method": "r²SCAN", "program": "dft", "energy_above_hull_meV_per_atom": 48, "magnetic_order": "none"}, "notes_on_the_results": {"notes": ["By Löwdin's projections, Sn1's valence shell holds 1.68 s and 3.33 p electrons, of which the p orbital along the axis of Vzz holds 1.37 electrons, and the two across it 0.98 each on average; Sn2's valence shell holds 1.57 s and 4.06 p electrons, of which the p orbital along the axis of Vzz holds 1.36 electrons, and the two across it 1.35 each on average. These counts move charge from anions to cations, so they compare only between sites with like neighbours, and to about 0.03 electron. In our tests such counts followed large changes of a gradient, but not always those of about 10%. In a few test crystals an s electron was worth about +3.6 mm/s of shift, and a p electron −0.4."]}, "run_times": {"this_property": ["r²SCAN single point with electric field gradients, 2 runs (10 atoms): 17 s (648 k-points) and 30 s (1,280 k-points) on 16 vCPUs (AMD EPYC).", "r²SCAN single point (10 atoms, 294 k-points): 40 s on 4 vCPUs (AMD EPYC).", "Together these used 15 vCPU-minutes."]}}